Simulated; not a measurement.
{"formula": "La2Ni2GeP", "space_group": "P-6m2", "property": "Bader charges", "method": {"name": "r²SCAN, with Bader's analysis of the density", "program": "our DFT code", "known_error": "In our tests on over 100 crystals, our DFT code's and VASP's mean charges of an element differed by 0.01 e in the median, and by about 0.3 e at most, in perchlorates, where our DFT code's match a calculation with all the electrons."}, "notes": ["Sites are numbered by element in the order of the structure's list, and are given only where an element's atoms differ by 0.05 e or more.", "A Bader charge is not an oxidation state: in a salt it's usually smaller, and in an alloy it also counts how the atoms share the space.", "Our own script averages the atoms' charges, and gives any maximum of the density on a bond between two like atoms of a non-metal or metalloid to those atoms.", "Electrons between the atoms, as in an electride, count as an atom's unless the density has a maximum there."], "values": {"mean_charges_e": {"La": 1.54, "Ni": -0.45, "Ge": -0.92, "P": -1.26}, "charges_of_unlike_sites_e": {"Ni1": -0.31, "Ni2": -0.6}, "mean_basin_volumes_Å3": {"La": 21.5, "Ni": 16.6, "Ge": 22.6, "P": 22.3}}, "structure": {"cell": {"a": 4.081, "c": 8.4}, "sites": [["La", "2g", 0, 0, 0.2435], ["Ni", "1c", "1/3", "2/3", 0], ["Ni", "1f", "2/3", "1/3", 0.5], ["Ge", "1d", "1/3", "2/3", 0.5], ["P", "1e", "2/3", "1/3", 0]], "relaxed_in": "r²SCAN", "starting_structure": "a calculated one from the Open Quantum Materials Database"}, "ground_state": {"method": "r²SCAN", "program": "our DFT code", "energy_above_hull_meV_per_atom": 16, "magnetic_order": "none"}, "run_times": {"this_property": ["Our DFT code, r²SCAN single point with Bader charges (6 atoms, 864 k-points): 32 s on 4 vCPUs (AMD EPYC)."]}}